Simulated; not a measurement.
{"formula": "KNpSn2Cl8", "space_group": "P-1", "property": "magnetic ordering temperature, exchange couplings and magnons", "method": {"name": "r²SCAN+U (U = 1 eV on Np) fit to collinear orders' energies, with a classical Monte Carlo", "program": "The DFT code and UppASD 6.0.2", "known_error": "Our tests had too few crystals with such spins to give its error."}, "notes": ["These values belong to the calculated collinear order, which may well not be the real one, and another order would have others.", "The couplings are from the energies of collinear orders, with the relaxed crystal held. 14 runs were made, in cells of up to 24 atoms. The k-meshes have 12 to 18 points.", "The Curie–Weiss temperature is much rougher than an ordering temperature, and can have the wrong sign where couplings compete.", "With the same couplings, quantum spins S would have mean-field and Curie–Weiss temperatures (S + 1)/S times as large as these classical ones.", "With a U the couplings and magnons may still be too strong. Classical spins order too low, which can hide that in the temperature.", "The remaining notes are on the crystal's structure and ground state.", "The ground state's moments on neptunium are the spins alone, without the orbital moments that spin–orbit coupling brings. The real moments on neptunium, and their order, may be quite different, or they may vanish.", "With spin–orbit coupling a gap in r²SCAN+U is usually too narrow, so it needn't be nearer the real one than the gap without.", "r²SCAN+U can choose the wrong magnetic order, or give one to a crystal that really has none."], "caution": "Some of these results are doubtful; see the notes after them.", "structure": {"cell": {"a": 6.222, "b": 6.814, "c": 9.164, "alpha": 86.71, "beta": 87.4, "gamma": 88.99}, "sites": [["K", "1a", 0, 0, 0], ["Np", "1b", 0, 0, 0.5], ["Sn", "2i", 0.5107, 0.4919, 0.2456], ["Cl", "2i", 0.2153, 0.8145, 0.2764], ["Cl", "2i", 0.2529, 0.3348, 0.4615], ["Cl", "2i", 0.2692, 0.8772, 0.7206], ["Cl", "2i", 0.2703, 0.3622, 0.0601]], "relaxed_in": "r²SCAN+U (U = 1 eV on Np)", "starting_structure": "a calculated one from the Alexandria database"}, "values": {"curie_temperature_K": null}, "ground_state": {"method": "r²SCAN+U", "program": "dft", "energy_above_hull_meV_per_atom": 53, "magnetic_order": "ferromagnetic", "kind_of_order_is_decided_in_this_method": false}, "notes_on_the_results": {"notes": ["Because of the f moments of Np, none of the figures below is given as a value.", "They are fitted to E = −Σ J e·e over pairs of unit vectors, so a positive J favours parallel spins. There are 4 couplings, out to 9.2 Å, which take in those of longer bonds. Of the couplings, 1 is too small to tell from none, and taken as none. The fit misses the energies by 0.00 meV per spin, where those energies span 0.04 meV per spin. The spins are Np 4.0 μB, by the orders' net moments. Spin–orbit coupling is left out, and the functional describes the f moments of Np badly, so what follows may be far from the truth.", "The chief couplings in meV, each with the first atom's number of such neighbours: Np–Np +0.01 (2 at 6.22 Å), +0.01 (2 at 6.81 Å), +0.01 (2 at 9.15 Å).", "All of one atom's couplings add up to: Np +0.05 meV.", "In the model this order is stable against every small turn, so no spiral, canting or other order lies lower.", "In a classical Monte Carlo (UppASD) it orders at 0.09 K, against 0.19 K in mean field. In one direction its order has next to no stiffness, since its layers or chains are hardly coupled or since couplings cancel, and a lone layer or chain of such spins never quite orders. So the Monte Carlo's figure is only an estimate: the temperature at which the order spreads across the finite sample that was simulated, or across one of its layers. Whether and where the real crystal orders would depend on its anisotropy and on quantum fluctuations, which are left out. The Curie–Weiss temperature is +0.19 K for these classical spins.", "Magnons, by UppASD's linear spin-wave theory without anisotropy: their band is 0.04 meV wide, and the long waves depend too much on distant couplings to be settled.", "The remaining notes are on the crystal's structure and ground state.", "The magnetic order is undecided, since the lowest states are too close to rank with confidence."]}, "run_times": {"this_property": ["r²SCAN+U single point, 14 runs (24 atoms, spin-polarised): from 43 s to 1.7 min (both of those: 12 k-points) on 16 vCPUs (Intel Xeon), summing to 16 min.", "UppASD, classical Heisenberg Monte Carlo temperature scan with the model's ground state and spin waves (1 spin and 3 couplings per cell, supercells of some thousands of spins): 29 s on 16 vCPUs (AMD EPYC).", "Together these used 4.5 vCPU-hours."]}}